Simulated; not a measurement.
{"series": "On surfaces of GaF₃, a metal atom takes 1 I in exchange for the surface's halide", "what_changes": "the face or the site", "about": "These values are gathered from the members' own records, and the series may have further members that aren't given here. A pair of members is compared in the methods that have both. The methods disagree on it if two put it in opposite orders, each by more than any stated margin, and it's otherwise too close to tell if one is within that margin. Signs are counted likewise. A percentage is null where the mean size is within the margin. Agreement between methods doesn't show that they're right.", "quantities": [{"quantity": "the energy to take up the last ligand from its acid, in eV", "methods_and_checks": ["A model of a step in thermal atomic layer etching. Materials and reagents are varied systematically, so this pair needn't be a known or workable etch. Each value is the energy of its equation's right side less the left, so a large positive one is a very unfavourable step. What isn't in square brackets is a gas. Each gas is the one written molecule, though some would condense or form dimers, as those of Al and Ga do strongly. Plane-wave PAW DFT, with no zero-point terms. Learned potentials proposed the structures, r²SCAN+rVV10 converged them, and any other method is a single point on those. RPBE has no dispersion term, so can put a state that dispersion binds, as it does a large adsorbed molecule, far too high. This sort missed our check against the temperatures at which chlorosilanes and TiCl₄ begin to etch fluoride powders, which tests only an order. Over 17 cases, the energy of an atom's whole removal from one flat face in r²SCAN+rVV10 put 28 of 38 like pairs (74%) in the measured order, where the mark was 75% and chance gives 50%. Those cases rest on seven slabs, and no other ligand or sort of surface was tested. With two or more ligands on the atom, one search alone can miss a far lower form. "], "members": [{"member": "GaF₃(01-12) at its fivefold site", "note": "[surface] + HI → [Ga with 1 I] + HF.", "r²SCAN+rVV10": -0.36, "HSE06-D3(BJ)": -0.49, "rev-vdW-DF2": -0.4, "RPBE": -0.06, "ωB97M-V": -0.36}, {"member": "GaF₃(01-12) with one added GaF₃ unit", "note": "[surface] + HI → [Ga with 1 I] + HF.", "r²SCAN+rVV10": -0.48, "HSE06-D3(BJ)": -0.65, "rev-vdW-DF2": -0.55, "RPBE": -0.53, "ωB97M-V": -0.54}], "agreement": {"margin": 0.03, "all methods but RPBE": {"on_each_member's_sign": {"agree": 2, "disagree": 0}, "on_each_pair's_order": {"agree": 1, "disagree": 0}}, "all methods": {"on_each_member's_sign": {"agree": 2, "disagree": 0}, "on_each_pair's_order": {"agree": 1, "disagree": 0}}, "HSE06-D3(BJ) against r²SCAN+rVV10": {"on_each_member's_sign": {"agree": 2, "disagree": 0}, "on_each_pair's_order": {"agree": 1, "disagree": 0}, "mean_difference": -0.15, "mean_absolute_difference_as_percent_of_the_mean_size": 35.7, "mean_absolute_difference_in_changes_between_members_as_percent_of_their_mean_size": 33.3}, "rev-vdW-DF2 against r²SCAN+rVV10": {"on_each_member's_sign": {"agree": 2, "disagree": 0}, "on_each_pair's_order": {"agree": 1, "disagree": 0}, "mean_difference": -0.055, "mean_absolute_difference_as_percent_of_the_mean_size": 13.1, "mean_absolute_difference_in_changes_between_members_as_percent_of_their_mean_size": 25.0}, "ωB97M-V against r²SCAN+rVV10": {"on_each_member's_sign": {"agree": 2, "disagree": 0}, "on_each_pair's_order": {"agree": 1, "disagree": 0}, "mean_difference": -0.03, "mean_absolute_difference_as_percent_of_the_mean_size": 7.1, "mean_absolute_difference_in_changes_between_members_as_percent_of_their_mean_size": 50.0}, "RPBE against r²SCAN+rVV10": {"on_each_member's_sign": {"agree": 2, "disagree": 0}, "on_each_pair's_order": {"agree": 1, "disagree": 0}, "mean_difference": 0.125, "mean_absolute_difference_as_percent_of_the_mean_size": 41.7, "mean_absolute_difference_in_changes_between_members_as_percent_of_their_mean_size": 291.7}}}, {"quantity": "the energy for the atom to leave with its ligands, in eV", "methods_and_checks": ["A model of a step in thermal atomic layer etching. Materials and reagents are varied systematically, so this pair needn't be a known or workable etch. Each value is the energy of its equation's right side less the left, so a large positive one is a very unfavourable step. What isn't in square brackets is a gas. Each gas is the one written molecule, though some would condense or form dimers, as those of Al and Ga do strongly. Plane-wave PAW DFT, with no zero-point terms. Learned potentials proposed the structures, r²SCAN+rVV10 converged them, and any other method is a single point on those. RPBE has no dispersion term, so can put a state that dispersion binds, as it does a large adsorbed molecule, far too high. This sort missed our check against the temperatures at which chlorosilanes and TiCl₄ begin to etch fluoride powders, which tests only an order. Over 17 cases, the energy of an atom's whole removal from one flat face in r²SCAN+rVV10 put 28 of 38 like pairs (74%) in the measured order, where the mark was 75% and chance gives 50%. Those cases rest on seven slabs, and no other ligand or sort of surface was tested. With two or more ligands on the atom, one search alone can miss a far lower form. "], "members": [{"member": "GaF₃(01-12) at its fivefold site", "note": "[Ga with 1 I] → [vacancy] + GaF₂I. In r²SCAN+rVV10 the vacancy can heal by 1.1 eV.", "r²SCAN+rVV10": 4.47, "HSE06-D3(BJ)": 4.0, "rev-vdW-DF2": 3.5, "RPBE": 1.71, "ωB97M-V": 4.27}, {"member": "GaF₃(01-12) with one added GaF₃ unit", "note": "[Ga with 1 I] → [vacancy] + GaF₂I.", "r²SCAN+rVV10": 2.83, "HSE06-D3(BJ)": 2.42, "rev-vdW-DF2": 2.07, "RPBE": 0.84, "ωB97M-V": 2.7}], "agreement": {"margin": 0.03, "all methods but RPBE": {"on_each_member's_sign": {"agree": 2, "disagree": 0}, "on_each_pair's_order": {"agree": 1, "disagree": 0}}, "all methods": {"on_each_member's_sign": {"agree": 2, "disagree": 0}, "on_each_pair's_order": {"agree": 1, "disagree": 0}}, "HSE06-D3(BJ) against r²SCAN+rVV10": {"on_each_member's_sign": {"agree": 2, "disagree": 0}, "on_each_pair's_order": {"agree": 1, "disagree": 0}, "mean_difference": -0.44, "mean_absolute_difference_as_percent_of_the_mean_size": 12.1, "mean_absolute_difference_in_changes_between_members_as_percent_of_their_mean_size": 3.7}, "rev-vdW-DF2 against r²SCAN+rVV10": {"on_each_member's_sign": {"agree": 2, "disagree": 0}, "on_each_pair's_order": {"agree": 1, "disagree": 0}, "mean_difference": -0.865, "mean_absolute_difference_as_percent_of_the_mean_size": 23.7, "mean_absolute_difference_in_changes_between_members_as_percent_of_their_mean_size": 12.8}, "ωB97M-V against r²SCAN+rVV10": {"on_each_member's_sign": {"agree": 2, "disagree": 0}, "on_each_pair's_order": {"agree": 1, "disagree": 0}, "mean_difference": -0.165, "mean_absolute_difference_as_percent_of_the_mean_size": 4.5, "mean_absolute_difference_in_changes_between_members_as_percent_of_their_mean_size": 4.3}, "RPBE against r²SCAN+rVV10": {"on_each_member's_sign": {"agree": 2, "disagree": 0}, "on_each_pair's_order": {"agree": 1, "disagree": 0}, "mean_difference": -2.38, "mean_absolute_difference_as_percent_of_the_mean_size": 65.1, "mean_absolute_difference_in_changes_between_members_as_percent_of_their_mean_size": 47.0}}}, {"quantity": "the energy of the whole removal from this site, in eV", "methods_and_checks": ["A model of a step in thermal atomic layer etching. Materials and reagents are varied systematically, so this pair needn't be a known or workable etch. Each value is the energy of its equation's right side less the left, so a large positive one is a very unfavourable step. What isn't in square brackets is a gas. Each gas is the one written molecule, though some would condense or form dimers, as those of Al and Ga do strongly. Plane-wave PAW DFT, with no zero-point terms. Learned potentials proposed the structures, r²SCAN+rVV10 converged them, and any other method is a single point on those. RPBE has no dispersion term, so can put a state that dispersion binds, as it does a large adsorbed molecule, far too high. This sort missed our check against the temperatures at which chlorosilanes and TiCl₄ begin to etch fluoride powders, which tests only an order. Over 17 cases, the energy of an atom's whole removal from one flat face in r²SCAN+rVV10 put 28 of 38 like pairs (74%) in the measured order, where the mark was 75% and chance gives 50%. Those cases rest on seven slabs, and no other ligand or sort of surface was tested. With two or more ligands on the atom, one search alone can miss a far lower form. "], "members": [{"member": "GaF₃(01-12) at its fivefold site", "note": "[surface] + HI → [vacancy] + GaF₂I + HF. In r²SCAN+rVV10 the vacancy can heal by 1.1 eV.", "r²SCAN+rVV10": 4.11, "HSE06-D3(BJ)": 3.51, "rev-vdW-DF2": 3.1, "RPBE": 1.64, "ωB97M-V": 3.9}, {"member": "GaF₃(01-12) with one added GaF₃ unit", "note": "[surface] + HI → [vacancy] + GaF₂I + HF.", "r²SCAN+rVV10": 2.35, "HSE06-D3(BJ)": 1.77, "rev-vdW-DF2": 1.52, "RPBE": 0.31, "ωB97M-V": 2.16}], "agreement": {"margin": 0.03, "all methods but RPBE": {"on_each_member's_sign": {"agree": 2, "disagree": 0}, "on_each_pair's_order": {"agree": 1, "disagree": 0}}, "all methods": {"on_each_member's_sign": {"agree": 2, "disagree": 0}, "on_each_pair's_order": {"agree": 1, "disagree": 0}}, "HSE06-D3(BJ) against r²SCAN+rVV10": {"on_each_member's_sign": {"agree": 2, "disagree": 0}, "on_each_pair's_order": {"agree": 1, "disagree": 0}, "mean_difference": -0.59, "mean_absolute_difference_as_percent_of_the_mean_size": 18.3, "mean_absolute_difference_in_changes_between_members_as_percent_of_their_mean_size": 1.1}, "rev-vdW-DF2 against r²SCAN+rVV10": {"on_each_member's_sign": {"agree": 2, "disagree": 0}, "on_each_pair's_order": {"agree": 1, "disagree": 0}, "mean_difference": -0.92, "mean_absolute_difference_as_percent_of_the_mean_size": 28.5, "mean_absolute_difference_in_changes_between_members_as_percent_of_their_mean_size": 10.2}, "ωB97M-V against r²SCAN+rVV10": {"on_each_member's_sign": {"agree": 2, "disagree": 0}, "on_each_pair's_order": {"agree": 1, "disagree": 0}, "mean_difference": -0.2, "mean_absolute_difference_as_percent_of_the_mean_size": 6.2, "mean_absolute_difference_in_changes_between_members_as_percent_of_their_mean_size": 1.1}, "RPBE against r²SCAN+rVV10": {"on_each_member's_sign": {"agree": 2, "disagree": 0}, "on_each_pair's_order": {"agree": 1, "disagree": 0}, "mean_difference": -2.26, "mean_absolute_difference_as_percent_of_the_mean_size": 69.8, "mean_absolute_difference_in_changes_between_members_as_percent_of_their_mean_size": 24.4}}}, {"quantity": "the energy to take up the last ligand from another reagent, in eV", "methods_and_checks": ["A model of a step in thermal atomic layer etching. Materials and reagents are varied systematically, so this pair needn't be a known or workable etch. Each value is the energy of its equation's right side less the left, so a large positive one is a very unfavourable step. What isn't in square brackets is a gas. Each gas is the one written molecule, though some would condense or form dimers, as those of Al and Ga do strongly. Plane-wave PAW DFT, with no zero-point terms. Learned potentials proposed the structures, r²SCAN+rVV10 converged them, and any other method is a single point on those. RPBE has no dispersion term, so can put a state that dispersion binds, as it does a large adsorbed molecule, far too high. This sort missed our check against the temperatures at which chlorosilanes and TiCl₄ begin to etch fluoride powders, which tests only an order. Over 17 cases, the energy of an atom's whole removal from one flat face in r²SCAN+rVV10 put 28 of 38 like pairs (74%) in the measured order, where the mark was 75% and chance gives 50%. Those cases rest on seven slabs, and no other ligand or sort of surface was tested. With two or more ligands on the atom, one search alone can miss a far lower form. "], "members": [{"member": "GaF₃(01-12) at its fivefold site", "note": "[surface] + SiI₄ → [Ga with 1 I] + SiFI₃.", "r²SCAN+rVV10": -0.93, "HSE06-D3(BJ)": -0.86, "rev-vdW-DF2": -0.9, "RPBE": -0.55, "ωB97M-V": -0.94}, {"member": "GaF₃(01-12) with one added GaF₃ unit", "note": "[surface] + SiI₄ → [Ga with 1 I] + SiFI₃.", "r²SCAN+rVV10": -1.05, "HSE06-D3(BJ)": -1.03, "rev-vdW-DF2": -1.05, "RPBE": -1.02, "ωB97M-V": -1.12}], "agreement": {"margin": 0.03, "all methods but RPBE": {"on_each_member's_sign": {"agree": 2, "disagree": 0}, "on_each_pair's_order": {"agree": 1, "disagree": 0}}, "all methods": {"on_each_member's_sign": {"agree": 2, "disagree": 0}, "on_each_pair's_order": {"agree": 1, "disagree": 0}}, "HSE06-D3(BJ) against r²SCAN+rVV10": {"on_each_member's_sign": {"agree": 2, "disagree": 0}, "on_each_pair's_order": {"agree": 1, "disagree": 0}, "mean_difference": 0.045, "mean_absolute_difference_as_percent_of_the_mean_size": 4.5, "mean_absolute_difference_in_changes_between_members_as_percent_of_their_mean_size": 41.7}, "rev-vdW-DF2 against r²SCAN+rVV10": {"on_each_member's_sign": {"agree": 2, "disagree": 0}, "on_each_pair's_order": {"agree": 1, "disagree": 0}, "mean_difference": 0.015, "mean_absolute_difference_as_percent_of_the_mean_size": 1.5, "mean_absolute_difference_in_changes_between_members_as_percent_of_their_mean_size": 25.0}, "ωB97M-V against r²SCAN+rVV10": {"on_each_member's_sign": {"agree": 2, "disagree": 0}, "on_each_pair's_order": {"agree": 1, "disagree": 0}, "mean_difference": -0.04, "mean_absolute_difference_as_percent_of_the_mean_size": 4.0, "mean_absolute_difference_in_changes_between_members_as_percent_of_their_mean_size": 50.0}, "RPBE against r²SCAN+rVV10": {"on_each_member's_sign": {"agree": 2, "disagree": 0}, "on_each_pair's_order": {"agree": 1, "disagree": 0}, "mean_difference": 0.205, "mean_absolute_difference_as_percent_of_the_mean_size": 20.7, "mean_absolute_difference_in_changes_between_members_as_percent_of_their_mean_size": 291.7}}}, {"quantity": "the energy of the whole removal from this site by that reagent, in eV", "methods_and_checks": ["A model of a step in thermal atomic layer etching. Materials and reagents are varied systematically, so this pair needn't be a known or workable etch. Each value is the energy of its equation's right side less the left, so a large positive one is a very unfavourable step. What isn't in square brackets is a gas. Each gas is the one written molecule, though some would condense or form dimers, as those of Al and Ga do strongly. Plane-wave PAW DFT, with no zero-point terms. Learned potentials proposed the structures, r²SCAN+rVV10 converged them, and any other method is a single point on those. RPBE has no dispersion term, so can put a state that dispersion binds, as it does a large adsorbed molecule, far too high. This sort missed our check against the temperatures at which chlorosilanes and TiCl₄ begin to etch fluoride powders, which tests only an order. Over 17 cases, the energy of an atom's whole removal from one flat face in r²SCAN+rVV10 put 28 of 38 like pairs (74%) in the measured order, where the mark was 75% and chance gives 50%. Those cases rest on seven slabs, and no other ligand or sort of surface was tested. With two or more ligands on the atom, one search alone can miss a far lower form. "], "members": [{"member": "GaF₃(01-12) at its fivefold site", "note": "[surface] + SiI₄ → [vacancy] + GaF₂I + SiFI₃. In r²SCAN+rVV10 the vacancy can heal by 1.1 eV.", "r²SCAN+rVV10": 3.54, "HSE06-D3(BJ)": 3.14, "rev-vdW-DF2": 2.6, "RPBE": 1.16, "ωB97M-V": 3.33}, {"member": "GaF₃(01-12) with one added GaF₃ unit", "note": "[surface] + SiI₄ → [vacancy] + GaF₂I + SiFI₃.", "r²SCAN+rVV10": 1.78, "HSE06-D3(BJ)": 1.39, "rev-vdW-DF2": 1.02, "RPBE": -0.18, "ωB97M-V": 1.58}], "agreement": {"margin": 0.03, "all methods but RPBE": {"on_each_member's_sign": {"agree": 2, "disagree": 0}, "on_each_pair's_order": {"agree": 1, "disagree": 0}}, "all methods": {"on_each_member's_sign": {"agree": 1, "disagree": 1}, "on_each_pair's_order": {"agree": 1, "disagree": 0}}, "HSE06-D3(BJ) against r²SCAN+rVV10": {"on_each_member's_sign": {"agree": 2, "disagree": 0}, "on_each_pair's_order": {"agree": 1, "disagree": 0}, "mean_difference": -0.395, "mean_absolute_difference_as_percent_of_the_mean_size": 14.8, "mean_absolute_difference_in_changes_between_members_as_percent_of_their_mean_size": 0.6}, "rev-vdW-DF2 against r²SCAN+rVV10": {"on_each_member's_sign": {"agree": 2, "disagree": 0}, "on_each_pair's_order": {"agree": 1, "disagree": 0}, "mean_difference": -0.85, "mean_absolute_difference_as_percent_of_the_mean_size": 32.0, "mean_absolute_difference_in_changes_between_members_as_percent_of_their_mean_size": 10.2}, "ωB97M-V against r²SCAN+rVV10": {"on_each_member's_sign": {"agree": 2, "disagree": 0}, "on_each_pair's_order": {"agree": 1, "disagree": 0}, "mean_difference": -0.205, "mean_absolute_difference_as_percent_of_the_mean_size": 7.7, "mean_absolute_difference_in_changes_between_members_as_percent_of_their_mean_size": 0.6}, "RPBE against r²SCAN+rVV10": {"on_each_member's_sign": {"agree": 1, "disagree": 1}, "on_each_pair's_order": {"agree": 1, "disagree": 0}, "mean_difference": -2.17, "mean_absolute_difference_as_percent_of_the_mean_size": 81.6, "mean_absolute_difference_in_changes_between_members_as_percent_of_their_mean_size": 23.9}}}]}